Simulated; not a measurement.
{"formula": "Zr6Pd7Al16", "space_group": "Fm-3m", "property": "Bader charges", "method": {"name": "r²SCAN, with Bader's analysis of the density", "program": "our DFT code", "known_error": "In our tests on over 100 crystals, our DFT code's and VASP's mean charges of an element differed by 0.01 e in the median, and by about 0.3 e at most, in perchlorates, where our DFT code's match a calculation with all the electrons."}, "notes": ["Sites are numbered by element in the order of the structure's list, and are given only where an element's atoms differ by 0.05 e or more.", "A Bader charge is not an oxidation state: in a salt it's usually smaller, and in an alloy it also counts how the atoms share the space.", "Our own script averages the atoms' charges, and gives any maximum of the density on a bond between two like atoms of a non-metal or metalloid to those atoms.", "Electrons between the atoms, as in an electride, count as an atom's unless the density has a maximum there."], "structure": {"cell": {"a": 12.369}, "sites": [["Zr", "24e", 0.3126, 0, 0], ["Pd", "4a", 0, 0, 0], ["Pd", "24d", 0, 0.25, 0.25], ["Al", "32f", 0.1203, 0.1203, 0.1203], ["Al", "32f", 0.3334, 0.3334, 0.3334]], "relaxed_in": "r²SCAN", "starting_structure": "a calculated one from the Materials Project"}, "values": {"mean_charges_e": {"Zr": 1.16, "Pd": -3.51, "Al": 1.1}, "charges_of_unlike_sites_e": {"Pd1": -3.44, "Pd2": -3.52, "Al1": 1.25, "Al2": 0.95}, "mean_basin_volumes_Å3": {"Zr": 16.8, "Pd": 29.7, "Al": 10.3}}, "ground_state": {"method": "r²SCAN", "program": "our DFT code", "energy_above_hull_meV_per_atom": 0, "magnetic_order": "none"}, "run_times": {"this_property": ["Our DFT code, r²SCAN single point with Bader charges (29 atoms, 6×6×6 k-mesh): 30 s on 16 vCPUs (AMD EPYC)."]}}